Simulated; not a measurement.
{"formula": "CaAgAuGa2", "space_group": "Imm2", "property": "plasma frequency and Fermi velocity", "method": {"name": "r²SCAN", "program": "The DFT code and BoltzTraP2 26.3.1", "known_error": "In our tests on 28 metals, its plasma frequencies missed the measured ones by 13% in the median and were mostly too high, most of all in the magnets Fe and FeSn, at 1.7 and 2.6 times the measured."}, "notes": ["BoltzTraP2 interpolated the bands from 322 irreducible k-points. The sums over the Fermi surface are at 300 K, without spin–orbit coupling. The plasma frequency is Drude's, unscreened. All electrons are taken to have one mean free path λ, which isn't calculated. Correlations that make electrons heavier are left out."], "structure": {"cell": {"a": 4.209, "b": 4.337, "c": 11.246}, "sites": [["Ca", "2a", 0, 0, 0], ["Ag", "2b", 0, 0.5, 0.2624], ["Au", "2a", 0, 0, 0.6018], ["Ga", "2a", 0, 0, 0.3806], ["Ga", "2b", 0, 0.5, 0.7423]], "relaxed_in": "r²SCAN", "starting_structure": "a calculated one from the Alexandria database"}, "values": {"plasma_frequency_eV": 5.84, "rms_fermi_velocity_1e5_m_per_s": 7.44, "resistivity_times_mean_free_path_1e-16_ohm_m2": 12.1, "lowest_plasma_frequency_eV": 5.47, "highest_plasma_frequency_eV": 6.03, "resistivity_times_mean_free_path_along_best_axis_1e-16_ohm_m2": 11.4, "resistivity_times_mean_free_path_along_worst_axis_1e-16_ohm_m2": 12.6}, "ground_state": {"method": "r²SCAN", "program": "dft", "energy_above_hull_meV_per_atom": 63, "magnetic_order": "none"}, "notes_on_the_results": {"notes": ["The plasma frequency is 6.03 eV along b, 6.00 along c and 5.47 along a, with a root mean square of 5.84. On their own k-mesh, these sums have 0.48 states per eV and atom at the Fermi level.", "The resistivity times λ is 11.4 × 10⁻¹⁶ Ω m² along b, 12.4 along c and 12.6 along a, with a harmonic mean of 12.1."]}, "run_times": {"this_property": ["r²SCAN single point with band energies, 3 runs (5 atoms, 480 k-points): from 23 s (bands at 152 k-points) to 34 s (bands at 322 k-points) on 4 vCPUs (AMD EPYC), summing to 88 s.", "BoltzTraP2, band interpolation and Boltzmann transport, 2 runs (5 atoms, 4 bands): 7 s (152 irreducible k-points) and 8 s (322 irreducible k-points) on 4 vCPUs (AMD EPYC).", "Together these used 6.9 vCPU-minutes."]}}